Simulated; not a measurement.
{"formula": "CaAl2", "space_group": "Fd-3m", "property": "the elastic constants, and the bulk, shear and Young's moduli", "method": {"name": "small strains, starting from the crystal as relaxed in BEEF-vdW", "program": "VASP 6.6.1", "run_in": "BEEF-vdW", "as_run": ["VASP strained the relaxed crystal, in BEEF-vdW."], "in_general": "The cell is strained slightly along each independent direction, its atoms are relaxed, and the elastic constants are read from the stresses, in the ground state's own method and magnetic order. The moduli are Hill's means for a dense polycrystal at 0 K. They say how a perfect crystal gives at first, and nothing of when it yields or breaks. Our DFT code, VASP or ABINIT gives the forces and stresses, and our own scripts fit the constants to them. Outside our DFT code they also relax the atoms, and they correct VASP's stress for its cutoff."}, "notes": ["VASP strained the relaxed crystal, in BEEF-vdW."], "structure": {"origin_choice": 2, "cell": {"a": 7.985}, "sites": [["Ca", "8a", 0.125, 0.125, 0.125], ["Al", "16d", 0.5, 0.5, 0.5]], "relaxed_in": "BEEF-vdW", "starting_structure": "a measured one from the Crystallography Open Database"}, "values": {"bulk_modulus_in_GPa": 57, "shear_modulus_in_GPa": 42, "Young's_modulus_in_GPa": 102}, "notes_on_the_results": {"notes": ["Elastic constants in GPa (atoms relaxed under strains of about 2%): C₁₁ = 115, C₁₂ = 28.3, C₄₄ = 41.8.", "A polycrystal, by Hill's mean: bulk modulus 57.3 GPa, shear modulus 42.4 GPa, Young's modulus 102 GPa, Poisson's ratio 0.20."]}, "run_times": {"this_calculation": ["The learned potential PET-OMat, finite-difference Hessian to precondition DFT's relaxation, 2 runs (6 atoms): 8 to 9 s each on 4 vCPUs (AMD EPYC).", "VASP, BEEF-vdW relaxation in a fixed cell for the elastic constants, 2 runs (6 atoms, 12×12×12 k-mesh, 2 steps): 2.9 to 4.2 min each on 16 vCPUs (AMD EPYC).", "Together these used 1.9 vCPU-hours."]}}